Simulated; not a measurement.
{"formula": "LiPF6", "space_group": "R-3", "property": "Seebeck coefficient against doping and temperature", "of": {"carriers": "holes"}, "method": {"name": "Boltzmann equation at a constant relaxation time, on r²SCAN's bands with spin–orbit coupling", "program": "The DFT code and BoltzTraP2 26.3.1", "known_error": "In our only tests with gaps over 1 eV in r²SCAN, on three oxides and TiCoSb, whose gaps reach 2.2 eV, it fell short of all 14 measured coefficients, typically by a third."}, "notes": ["BoltzTraP2 interpolated the bands from 109 k-points that symmetry leaves distinct, and misses further points near the edges by about 1 meV.", "Each mass is that of one parabolic band with as many holes and the same conductivity or Seebeck coefficient.", "The values without an axis are for grains of all orientations side by side.", "While one sign of carrier conducts, the coefficient depends on how the relaxation time changes with energy, and not on its length. The second set of values has scattering in proportion to the density of states, which in doped crystals missed measurements by more, nearly always falling short, and sometimes had the wrong sign.", "Doping only moves the Fermi level in the static crystal's bands, which is crude at 10²¹ per cm³. Phonon drag and polarons are left out, and whether the crystal can be so doped or so heated isn't calculated.", "The remaining notes are on the crystal's structure and ground state.", "The gap of a halide in r²SCAN is typically 25 to 35% too narrow, by our tests."], "caution": "Some of these results are doubtful; see the notes after them.", "structure": {"cell": {"a": 4.843, "c": 12.631}, "sites": [["Li", "3a", 0, 0, 0], ["P", "3b", 0, 0, 0.5], ["F", "18f", 0.0418, 0.4189, 0.2405]], "relaxed_in": "r²SCAN", "starting_structure": "a calculated one from the Materials Project"}, "values": {"net_doping_per_cm3": [1e+18, 1e+19, 1e+20, 1e+21], "seebeck_coefficient_microvolt_per_K": {"300 K": [913, 714, 516, 316], "600 K": [943, 745, 546, 347], "900 K": [957, 758, 560, 361]}, "seebeck_coefficient_with_scattering_by_density_of_states_microvolt_per_K": {"300 K": [901, 703, 504, 307], "600 K": [964, 765, 567, 368], "900 K": [991, 793, 595, 396]}, "seebeck_coefficient_by_axis_microvolt_per_K": {"a": {"300 K": [918, 720, 521, 321], "600 K": [951, 752, 554, 355], "900 K": [965, 767, 569, 370]}, "c": {"300 K": [904, 705, 506, 308], "600 K": [927, 729, 530, 331], "900 K": [937, 738, 540, 341]}}, "conductivity_over_relaxation_time_1e18_per_ohm_m_s": {"300 K": [0.00091, 0.0091, 0.09, 0.89], "600 K": [0.00056, 0.0056, 0.056, 0.55], "900 K": [0.00041, 0.0041, 0.041, 0.4]}, "conductivity_over_relaxation_time_by_axis_1e18_per_ohm_m_s": {"a": {"300 K": [0.00087, 0.0087, 0.087, 0.86], "600 K": [0.00057, 0.0057, 0.057, 0.56], "900 K": [0.00043, 0.0043, 0.043, 0.43]}, "c": {"300 K": [0.00097, 0.0097, 0.097, 0.95], "600 K": [0.00055, 0.0055, 0.055, 0.54], "900 K": [0.00037, 0.0037, 0.037, 0.36]}}, "fermi_level_below_the_valence_band_top_eV": {"300 K": [-0.23, -0.17, -0.11, -0.05], "600 K": [-0.5, -0.38, -0.26, -0.14], "900 K": [-0.78, -0.6, -0.42, -0.24]}, "conductivity_mass_in_electron_masses": {"300 K": [31, 31, 31, 32], "600 K": [50, 50, 50, 51], "900 K": [69, 69, 69, 70]}, "seebeck_mass_in_electron_masses": {"300 K": [26, 26, 26, 25], "600 K": [16, 16, 16, 16], "900 K": [12, 12, 12, 12]}, "highest_power_factor_over_relaxation_time_1e10_W_per_m_K2_s": {"300 K": 8.9, "600 K": 6.7, "900 K": 5.3}, "doping_at_that_power_factor_per_cm3": {"300 K": 1e+21, "600 K": 1e+21, "900 K": 1e+21}, "seebeck_coefficient_at_that_power_factor_microvolt_per_K": {"300 K": 316, "600 K": 347, "900 K": 361}, "gap_of_these_bands_eV": 9.23}, "ground_state": {"method": "r²SCAN", "program": "dft", "energy_above_hull_meV_per_atom": 0, "magnetic_order": "none"}, "notes_on_the_results": {"notes": ["The holes are so heavy that they may hop rather than move in bands, which the calculation assumes.", "The bands have a gap of 9.23 eV, against a gap of 9.24 eV without spin–orbit coupling.", "Within 0.3 eV of their top, the valence bands have maxima at Γ (one valley), at Γ (one valley, 0.02 eV lower) and at a point near k = (0.3, 0.29, 0.04) (2 valleys, 0.12 eV lower). Here k is in the reciprocal axes of the conventional cell. Valleys with a barrier of under 15 meV between them count as one.", "The highest power factor is sought among the dopings of 10¹⁷ to 10²¹ per cm³ that give the coefficient the carriers' own sign, and leave the Fermi level within 0.5 eV of the gap. At 300, 600 and 900 K it is still rising at one of those limits."]}, "run_times": {"this_property": ["r²SCAN+SOC single point with band energies, 2 runs (8 atoms, 5×5×5 k-mesh): 9 s (bands at 78 k-points) and 10 s (bands at 52 k-points) on 16 vCPUs (Intel Xeon).", "r²SCAN+SOC single point with band energies (8 atoms, 5×5×5 k-mesh, bands at 3 k-points): 5 s on 4 vCPUs (AMD EPYC).", "BoltzTraP2, band interpolation and Boltzmann transport (8 atoms, 9 bands, 109 irreducible k-points): 9 s on 4 vCPUs (AMD EPYC).", "BoltzTraP2, band interpolation and search for valleys (8 atoms, 9 bands, 109 irreducible k-points): 4 s on 4 vCPUs (AMD EPYC).", "Together these used 6.3 vCPU-minutes."]}}